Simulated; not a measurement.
{"series": "Reduction of M(III) with 1 × pyrazole, at a net charge of +3, to M(II), with no proton", "what_changes": "the element M", "about": "These values are gathered from the members' own records, and the series may have further members that aren't given here. A pair of members is compared in the methods that have both. The methods disagree on it if two put it in opposite orders, each by more than any stated margin, and it's otherwise too close to tell if one is within that margin. Signs are counted likewise. A percentage is null where the mean size is within the margin. Agreement between methods doesn't show that they're right.", "quantities": [{"quantity": "standard potential against the hydrogen electrode, in V, with 12 outer waters", "methods_and_checks": ["Single points in def2-TZVPD and SMD water, with any CCSD(T) in a local approximation (DLPNO) and near its basis limit, on B3LYP-D4's structures and vibrations of the lowest forms that a learned potential proposed, at 25 °C. Any CCSD(T) has ωB97M-V's outer waters. All methods share their arrangements, which scatter by about 6 kJ/mol a solute, so small differences between members may be chance. Against 76 potentials that were measured, or follow from measured constants, ωB97M-V's values with 12 outer waters were 0.20 V off on average (34% of their mean size), with a mean error of +0.12. The other methods' average misses were: PBE0-D3(BJ) 0.19, r²SCAN-D4 0.31, CCSD(T) 0.08 (on 12). Between like-charged cases that differ only in the ion or the ligand, the 104 changes were off by 35% of their measured mean size, and 96% of the 83 of 0.2 V or more had the right sign. Within one oxidation state, the 46 changes were off by 14% of their measured mean size, and 100% of the 35 of 0.2 V or more had the right sign. The check of ωB97M-V, whose marks were 0.3 V, 50% and 85%, was passed."], "members": [{"member": "Fe", "note": "[Fe(C₃H₄N₂)(H₂O)₅]³⁺ + e⁻ ⇌ [Fe(C₃H₄N₂)(H₂O)₅]²⁺.", "ωB97M-V": 1.08, "PBE0-D3(BJ)": 0.96, "r²SCAN-D4": 0.43}, {"member": "Co", "note": "[Co(C₃H₄N₂)(H₂O)₅]³⁺ + e⁻ ⇌ [Co(C₃H₄N₂)(H₂O)₅]²⁺.", "ωB97M-V": 1.68, "PBE0-D3(BJ)": 1.9, "r²SCAN-D4": 0.95}, {"member": "Ru", "note": "[Ru(C₃H₄N₂)(H₂O)₅]³⁺ + e⁻ ⇌ [Ru(C₃H₄N₂)(H₂O)₅]²⁺.", "ωB97M-V": 0.4, "PBE0-D3(BJ)": 0.24, "r²SCAN-D4": -0.02}], "agreement": {"margin": 0.05, "all methods": {"on_each_member's_sign": {"agree": 2, "disagree": 0, "too_close_to_tell": 1}, "on_each_pair's_order": {"agree": 3, "disagree": 0}}, "PBE0-D3(BJ) against ωB97M-V": {"on_each_member's_sign": {"agree": 3, "disagree": 0}, "on_each_pair's_order": {"agree": 3, "disagree": 0}, "mean_difference": -0.02, "mean_absolute_difference_as_percent_of_the_mean_size": 15.8, "mean_absolute_difference_in_changes_between_members_as_percent_of_their_mean_size": 29.7}, "r²SCAN-D4 against ωB97M-V": {"on_each_member's_sign": {"agree": 2, "disagree": 0, "too_close_to_tell": 1}, "on_each_pair's_order": {"agree": 3, "disagree": 0}, "mean_difference": -0.6, "mean_absolute_difference_as_percent_of_the_mean_size": 57.0, "mean_absolute_difference_in_changes_between_members_as_percent_of_their_mean_size": 24.2}}}, {"quantity": "standard potential against the hydrogen electrode, in V, with no outer waters", "methods_and_checks": ["Single points in def2-TZVPD and SMD water, with any CCSD(T) in a local approximation (DLPNO) and near its basis limit, on B3LYP-D4's structures and vibrations of the lowest forms that a learned potential proposed, at 25 °C. Each species' form was chosen by ωB97M-V, allowing for outer waters, and so needn't be its lowest without them, or in another method. Against 76 potentials that were measured, or follow from measured constants, ωB97M-V's values with no outer waters were 0.47 V off on average (83% of their mean size), with a mean error of +0.43. The other methods' average misses were: PBE0-D3(BJ) 0.36, r²SCAN-D4 0.27, LC-ωPBE-D3(BJ) 0.44, CCSD(T) 0.29 (on 12). Between like-charged cases that differ only in the ion or the ligand, the 104 changes were off by 29% of their measured mean size, and 99% of the 83 of 0.2 V or more had the right sign. Within one oxidation state, the 46 changes were off by 18% of their measured mean size, and 100% of the 35 of 0.2 V or more had the right sign. The check of ωB97M-V, whose marks were 0.3 V, 50% and 85%, was missed."], "members": [{"member": "Fe", "note": "[Fe(C₃H₄N₂)(H₂O)₅]³⁺ + e⁻ ⇌ [Fe(C₃H₄N₂)(H₂O)₅]²⁺.", "ωB97M-V": 1.87, "PBE0-D3(BJ)": 1.54, "r²SCAN-D4": 1.05, "LC-ωPBE-D3(BJ)": 1.84}, {"member": "Co", "note": "[Co(C₃H₄N₂)(H₂O)₅]³⁺ + e⁻ ⇌ [Co(C₃H₄N₂)(H₂O)₅]²⁺.", "ωB97M-V": 2.63, "PBE0-D3(BJ)": 2.64, "r²SCAN-D4": 1.81, "LC-ωPBE-D3(BJ)": 2.44}, {"member": "Ru", "note": "[Ru(C₃H₄N₂)(H₂O)₅]³⁺ + e⁻ ⇌ [Ru(C₃H₄N₂)(H₂O)₅]²⁺.", "ωB97M-V": 1.03, "PBE0-D3(BJ)": 0.72, "r²SCAN-D4": 0.47, "LC-ωPBE-D3(BJ)": 0.74}], "agreement": {"margin": 0.05, "all methods": {"on_each_member's_sign": {"agree": 3, "disagree": 0}, "on_each_pair's_order": {"agree": 3, "disagree": 0}}, "PBE0-D3(BJ) against ωB97M-V": {"on_each_member's_sign": {"agree": 3, "disagree": 0}, "on_each_pair's_order": {"agree": 3, "disagree": 0}, "mean_difference": -0.21, "mean_absolute_difference_as_percent_of_the_mean_size": 11.8, "mean_absolute_difference_in_changes_between_members_as_percent_of_their_mean_size": 21.3}, "r²SCAN-D4 against ωB97M-V": {"on_each_member's_sign": {"agree": 3, "disagree": 0}, "on_each_pair's_order": {"agree": 3, "disagree": 0}, "mean_difference": -0.733, "mean_absolute_difference_as_percent_of_the_mean_size": 39.8, "mean_absolute_difference_in_changes_between_members_as_percent_of_their_mean_size": 16.3}, "LC-ωPBE-D3(BJ) against ωB97M-V": {"on_each_member's_sign": {"agree": 3, "disagree": 0}, "on_each_pair's_order": {"agree": 3, "disagree": 0}, "mean_difference": -0.17, "mean_absolute_difference_as_percent_of_the_mean_size": 9.2, "mean_absolute_difference_in_changes_between_members_as_percent_of_their_mean_size": 16.3}}}]}